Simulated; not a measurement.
{"material": "amorphous Hf₀.₅Y₀.₅O₁.₀₇N₀.₄₆ on GaN", "family": "amorphous insulators on GaN and silicon carbide", "design": {"channel": "GaN", "host": "Y", "guest": "Hf", "share": 0.5, "nitrogen": 0.3}, "what": "one cell of amorphous Hf₀.₅Y₀.₅O₁.₀₇N₀.₄₆", "formula": "Hf20Y20N18O43", "method": "Quenched from the melt with the learned potential PET-MAD, which also gave the vibrations, and relaxed with its cell in r²SCAN (our DFT code). The gap with vibrations is from one snapshot, so its difference from the gap at rest is noisy. A gap is at Γ. It passes over one filled level for every 20 anions, and up to as many empty ones that are spread over fewer than ten atoms. The optical permittivity is from r²SCAN in VASP.", "check_against_measurements": {"summary": "Barriers for holes were compared with 18 photoemission values from three groups, mostly of simple oxides on GaN. A change of insulator within one group's values was 0.63 eV off, against 1.03 eV for predicting no change, but among the metal oxides alone it was hardly better than predicting no change. Barriers for electrons failed the same check (1.6 eV off, no better than no change), and oxynitrides, the interface's own dipole and the other properties are unchecked.", "properties": {"barrier for holes": {"bar": "missed, with an error in a change of 0.63 eV, where 0.5 was allowed and predicting no change gives 1.03", "least_change_taken_as_resolved": "0.65 eV"}}, "failed": {"barrier for electrons": "an error in a change of 1.63 eV, against a bar of 0.50 and 1.60 for predicting no change"}}, "known_limit": "Against 12 measured cases on GaN and SiC, ten of this method's conduction edges were within about 0.8 eV, as often high as low. MgO's was about 3 eV too low, and that of an oxide of Al and Ti 1.5 eV too high. So a change in the barrier for electrons between insulators was no better than predicting none.", "caveats": ["By our own rule, a cell is partly crystallised if its cations' strongest Bragg peak is over half a perfect crystal's. Glassy ones have 0.15 to 0.4 of it, and some lie between.", "The hybrid's gaps of these glasses can miss those of real films by about 2 eV either way. Silica's is 9.9 eV against a measured 8.9 (Afanas'ev and Stesmans, 2000), and MgO's barriers on GaN are 2.3 eV for holes and 0.1 for electrons, against a measured 1.2 and 2.8 (Supardan and colleagues, 2019)."], "quench_ps": 14.1, "partly_crystallised": false, "density_g_cm3": 7.227, "optical_permittivity_zz": 4.593, "gap_ev": {"r2scan": 3.247, "hse06": 4.062, "dielectric_dependent_pbe0": 4.546, "dielectric_dependent_pbe0_with_vibrations": 4.323}, "cations": {"Hf": {"anions_around": 5.9, "median_bond_angstrom": 2.118}, "Y": {"anions_around": 6.55, "median_bond_angstrom": 2.341}}, "largest_force_left_ev_angstrom": 0.042, "structure_from_learned_potential": {"lattice_angstrom": [[11.307, 0.0, 0.0], [0.0, 11.307, 0.0], [0.0, 0.0, 11.307]], "sites_fractional": [["O", 0.1259, 0.8841, 0.5496], ["N", 0.9581, 0.2603, 0.8222], ["N", 0.8829, 0.5061, 0.0827], ["O", 0.6791, 0.5955, 0.4287], ["Y", 0.7644, 0.2759, 0.1981], ["N", 0.7785, 0.7566, 0.6496], ["O", 0.9325, 0.8401, 0.4429], ["O", 0.6261, 0.6435, 0.1451], ["N", 0.1456, 0.1236, 0.5358], ["Hf", 0.534, 0.1656, 0.6406], ["Hf", 0.7445, 0.177, 0.4616], ["O", 0.5093, 0.5483, 0.6285], ["O", 0.0507, 0.7783, 0.8484], ["Hf", 0.8098, 0.3258, 0.727], ["O", 0.1451, 0.1398, 0.3142], ["O", 0.9656, 0.9897, 0.2501], ["Hf", 0.4137, 0.7013, 0.6165], ["O", 0.17, 0.3543, 0.6916], ["Y", 0.3248, 0.2145, 0.4105], ["O", 0.9622, 0.3053, 0.2696], ["Y", 0.1473, 0.9569, 0.8921], ["Y", 0.0631, 0.1719, 0.1394], ["Y", 0.6085, 0.4179, 0.5028], ["Hf", 0.0927, 0.1959, 0.7041], ["O", 0.8948, 0.783, 0.0912], ["Hf", 0.9548, 0.3806, 0.9632], ["Hf", 0.8763, 0.1068, 0.9053], ["Y", 0.53, 0.0132, 0.3695], ["N", 0.6923, 0.2563, 0.6136], ["O", 0.558, 0.5492, 0.9189], ["Y", 0.0547, 0.863, 0.1415], ["N", 0.4117, 0.6069, 0.3165], ["N", 0.7136, 0.1849, 0.8522], ["Y", 0.3906, 0.9745, 0.1015], ["Hf", 0.3685, 0.2357, 0.115], ["O", 0.2425, 0.1282, 0.0682], ["Hf", 0.7126, 0.5335, 0.031], ["Hf", 0.1766, 0.6949, 0.7345], ["Y", 0.2188, 0.5116, 0.9829], ["Y", 0.465, 0.5007, 0.1532], ["O", 0.2374, 0.8688, 0.0567], ["Hf", 0.0702, 0.9939, 0.4096], ["N", 0.9694, 0.582, 0.4179], ["O", 0.7587, 0.9757, 0.9645], ["Y", 0.5716, 0.7192, 0.33], ["Y", 0.431, 0.7104, 0.912], ["Hf", 0.8132, 0.9558, 0.3527], ["Y", 0.0184, 0.4987, 0.2397], ["N", 0.3463, 0.6326, 0.0754], ["O", 0.6306, 0.3883, 0.1047], ["O", 0.772, 0.676, 0.9272], ["O", 0.1454, 0.3871, 0.4259], ["N", 0.2961, 0.8244, 0.717], ["O", 0.97, 0.0205, 0.7712], ["O", 0.0333, 0.5229, 0.8761], ["O", 0.7594, 0.4279, 0.8753], ["N", 0.4989, 0.1498, 0.0193], ["N", 0.2433, 0.6158, 0.5517], ["N", 0.9144, 0.0972, 0.4429], ["O", 0.3493, 0.3587, 0.2577], ["Y", 0.7084, 0.8209, 0.0698], ["Hf", 0.2942, 0.5031, 0.4054], ["O", 0.388, 0.3838, 0.4998], ["N", 0.8028, 0.4926, 0.6331], ["Y", 0.629, 0.8789, 0.6327], ["N", 0.6919, 0.9972, 0.4895], ["O", 0.7357, 0.337, 0.3763], ["Y", 0.9435, 0.8599, 0.6597], ["Y", 0.3498, 0.4282, 0.6918], ["O", 0.5344, 0.7443, 0.746], ["O", 0.5493, 0.0169, 0.7446], ["O", 0.5412, 0.2026, 0.4518], ["O", 0.8886, 0.2263, 0.0503], ["O", 0.1518, 0.8384, 0.3148], ["O", 0.0236, 0.6772, 0.6245], ["O", 0.4006, 0.0564, 0.5351], ["O", 0.0919, 0.6481, 0.089], ["O", 0.1005, 0.3646, 0.065], ["O", 0.9558, 0.2995, 0.5851], ["Hf", 0.2971, 0.7219, 0.2185], ["Hf", 0.9558, 0.6601, 0.9729], ["O", 0.1754, 0.6094, 0.3076], ["N", 0.2188, 0.084, 0.7686], ["O", 0.4236, 0.8527, 0.2514], ["N", 0.4677, 0.2881, 0.7426], ["Hf", 0.6041, 0.0504, 0.9105], ["O", 0.7158, 0.1083, 0.2817], ["Hf", 0.2607, 0.9916, 0.6254], ["Hf", 0.8233, 0.6295, 0.5209], ["Y", 0.0442, 0.4735, 0.5935], ["Hf", 0.0276, 0.2442, 0.427], ["N", 0.2939, 0.588, 0.8136], ["O", 0.0172, 0.0235, 0.0136], ["O", 0.5271, 0.8827, 0.9886], ["O", 0.378, 0.3822, 0.0123], ["Hf", 0.0932, 0.712, 0.4461], ["O", 0.4993, 0.8053, 0.5021], ["O", 0.4039, 0.1129, 0.2558], ["Y", 0.5587, 0.326, 0.9115], ["Y", 0.6797, 0.6056, 0.7595], ["O", 0.6833, 0.8684, 0.2616]]}, "structure_after_r2scan": {"lattice_angstrom": [[11.27, 0.137, 0.209], [0.137, 11.282, 0.118], [0.209, 0.118, 11.37]], "sites_fractional": [["O", 0.1228, 0.8829, 0.5402], ["N", 0.9567, 0.2626, 0.8196], ["N", 0.8826, 0.5024, 0.0793], ["O", 0.6822, 0.6018, 0.4322], ["Y", 0.772, 0.2823, 0.2006], ["N", 0.7706, 0.7602, 0.6517], ["O", 0.9309, 0.8337, 0.4375], ["O", 0.6292, 0.6434, 0.1505], ["N", 0.1491, 0.122, 0.5273], ["Hf", 0.5268, 0.1709, 0.6418], ["Hf", 0.7449, 0.1739, 0.4642], ["O", 0.5068, 0.5469, 0.6325], ["O", 0.0447, 0.7771, 0.8525], ["Hf", 0.8044, 0.3222, 0.73], ["O", 0.1471, 0.1415, 0.3088], ["O", 0.9745, 0.9901, 0.243], ["Hf", 0.407, 0.6973, 0.6238], ["O", 0.1666, 0.3506, 0.6883], ["Y", 0.3246, 0.2147, 0.4144], ["O", 0.9675, 0.3082, 0.2665], ["Y", 0.1517, 0.9475, 0.8773], ["Y", 0.0643, 0.167, 0.1361], ["Y", 0.6179, 0.4247, 0.5083], ["Hf", 0.0893, 0.1922, 0.6983], ["O", 0.8946, 0.7855, 0.0923], ["Hf", 0.9619, 0.3808, 0.9589], ["Hf", 0.8807, 0.107, 0.9077], ["Y", 0.5397, 0.0195, 0.3628], ["N", 0.6898, 0.2533, 0.6158], ["O", 0.5554, 0.5576, 0.9294], ["Y", 0.0597, 0.8584, 0.1313], ["N", 0.415, 0.605, 0.3215], ["N", 0.7172, 0.1896, 0.8567], ["Y", 0.3884, 0.9764, 0.1011], ["Hf", 0.3678, 0.2365, 0.1205], ["O", 0.2477, 0.1281, 0.0731], ["Hf", 0.7107, 0.5334, 0.0305], ["Hf", 0.1649, 0.6862, 0.7377], ["Y", 0.2228, 0.5127, 0.9885], ["Y", 0.4671, 0.4996, 0.1568], ["O", 0.2466, 0.8678, 0.0369], ["Hf", 0.0751, 0.9942, 0.4004], ["N", 0.9711, 0.5796, 0.4205], ["O", 0.7605, 0.9787, 0.9668], ["Y", 0.571, 0.7207, 0.3316], ["Y", 0.4193, 0.7213, 0.9186], ["Hf", 0.8177, 0.9543, 0.3463], ["Y", 0.0181, 0.5019, 0.24], ["N", 0.3438, 0.6326, 0.0833], ["O", 0.633, 0.3868, 0.1072], ["O", 0.7723, 0.6793, 0.9293], ["O", 0.1479, 0.3819, 0.4289], ["N", 0.277, 0.8232, 0.7192], ["O", 0.9709, 0.0238, 0.7645], ["O", 0.0374, 0.5271, 0.8718], ["O", 0.7527, 0.4318, 0.8727], ["N", 0.4997, 0.1509, 0.0233], ["N", 0.2377, 0.6084, 0.5574], ["N", 0.9185, 0.093, 0.4398], ["O", 0.349, 0.3614, 0.264], ["Y", 0.7062, 0.8212, 0.0699], ["Hf", 0.2955, 0.4972, 0.4096], ["O", 0.3897, 0.3782, 0.5067], ["N", 0.7962, 0.4931, 0.6325], ["Y", 0.6172, 0.8803, 0.6297], ["N", 0.697, 0.9912, 0.4859], ["O", 0.7423, 0.3371, 0.3796], ["Y", 0.9339, 0.8665, 0.651], ["Y", 0.3445, 0.4263, 0.6955], ["O", 0.5222, 0.7456, 0.7477], ["O", 0.5566, 0.0249, 0.7451], ["O", 0.5474, 0.2001, 0.4503], ["O", 0.8932, 0.2264, 0.0489], ["O", 0.1539, 0.8347, 0.3061], ["O", 0.0149, 0.6791, 0.6247], ["O", 0.4053, 0.0565, 0.5377], ["O", 0.0862, 0.6429, 0.0906], ["O", 0.1054, 0.3594, 0.0554], ["O", 0.9542, 0.2953, 0.5826], ["Hf", 0.3028, 0.7202, 0.2288], ["Hf", 0.9523, 0.6604, 0.9744], ["O", 0.178, 0.6055, 0.3115], ["N", 0.2209, 0.0823, 0.7565], ["O", 0.4249, 0.8518, 0.2497], ["N", 0.4657, 0.2895, 0.7525], ["Hf", 0.6074, 0.0543, 0.9107], ["O", 0.7229, 0.1113, 0.2807], ["Hf", 0.2585, 0.9877, 0.6158], ["Hf", 0.8224, 0.6348, 0.5235], ["Y", 0.0388, 0.4701, 0.5955], ["Hf", 0.0293, 0.2448, 0.4237], ["N", 0.2948, 0.5898, 0.8164], ["O", 0.0239, 0.0213, 0.0067], ["O", 0.5287, 0.8859, 0.987], ["O", 0.3816, 0.3851, 0.019], ["Hf", 0.0913, 0.7099, 0.4456], ["O", 0.49, 0.8014, 0.5056], ["O", 0.404, 0.1144, 0.2594], ["Y", 0.5582, 0.33, 0.9152], ["Y", 0.6748, 0.609, 0.7648], ["O", 0.6835, 0.8731, 0.2621]]}, "run_times": ["r²SCAN and HSE06 on the channel's crystal in our DFT code (4 atoms): 11 s on 16 vCPUs (Intel Xeon).", "melt, quench and vibrations of the glass with PET-MAD, 6 runs (101 atoms): 1,711 to 2,421 s each on 4 vCPUs (AMD EPYC).", "r²SCAN relaxation of the glass in our DFT code, 6 runs (101 atoms): 161 to 929 s each on 16 vCPUs (AMD EPYC, Intel Xeon).", "levels of the glass in our DFT code, once with HSE06 and twice with dielectric-dependent PBE0, 6 runs (101 atoms): 604 to 1,437 s each on 16 vCPUs (AMD EPYC, Intel Xeon).", "melt and quench of the insulator on the channel with PET-MAD, 10 runs (282 atoms): 1,095 to 2,235 s each on 16 vCPUs (AMD EPYC, Intel Xeon).", "r²SCAN relaxation of the stack in our DFT code, 10 runs (372 atoms): 443 to 841 s each on 16 vCPUs (AMD EPYC, Intel Xeon)."]}